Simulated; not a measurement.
{"title": "On ZnF₂(110) with one added ZnF₂ unit, one Zn atom takes 1 Cl in exchange for the surface's halide", "sort": "ligand exchange", "process": "A model of a step in thermal atomic layer etching. Materials and reagents are varied systematically, so this pair needn't be a known or workable etch.", "surface": "ZnF₂(110) with one added ZnF₂ unit. The reacting atom is the added Zn. It starts with 5 F as neighbours, of which no F is terminal.", "notation": "Each energy is that of its equation's right side less the left, so it's negative where energy is released. What isn't in square brackets is a gas.", "series": [{"series": "On fluorides and fluorinated surfaces, a metal atom takes 1 Cl in exchange for the surface's halide", "what_changes": "the surface", "here": "ZnF₂(110) with one added ZnF₂ unit"}, {"series": "On surfaces of ZnF₂, a metal atom takes 1 Cl in exchange for the surface's halide", "what_changes": "the face or the site", "here": "ZnF₂(110) with one added ZnF₂ unit"}, {"series": "On ZnF₂(110) with one added ZnF₂ unit, one Zn atom takes 1 of an anionic ligand in exchange for the surface's halide", "what_changes": "the ligand", "here": "Cl"}, {"series": "On ZnF₂(110) with one added ZnF₂ unit, one Zn atom takes one Cl after another", "what_changes": "their number", "here": 1}], "method": {"slab": "The slab was cut from the crystal, at r²SCAN+rVV10's lattice, as a stoichiometric and nonpolar one whose ending the learned potential PET-MAD chose. Both its sides were relaxed in r²SCAN+rVV10 before its lowest atoms were held. One formula unit was then put on top, in the lowest place that the potential found, as a model of a rough surface. For this record DFT relaxed all but the 40 held atoms of the slab's 147 (Zn₄₉F₉₈), in a periodic cell of 13.24 by 14.13 Å at 62° (1.65 nm²) that is 30 Å high.", "dft": "Plane-wave PAW DFT in our DFT code, with a cutoff of 570 eV (around which the plane waves fade out), the Γ point alone, Gaussian smearing of 0.02 eV and a dipole correction. Each gas is one molecule in a box, at the same cutoff. Structures were converged on r²SCAN+rVV10's own forces, to 0.03 eV/Å unless a doubt says otherwise, by our optimiser, in which a learned potential only chooses the next point. Each energy is then a single point with a search for lower electronic states, magnetic ones included. The values in HSE06-D3(BJ), rev-vdW-DF2, RPBE and ωB97M-V are such single points on r²SCAN+rVV10's structures, and not those methods' own minima or saddles. RPBE has no dispersion term, so can put a state that dispersion binds, as it does a large adsorbed molecule, far too high.", "search": "Each changed surface was searched with the potential PET-MAD-S 1.6, learned from r²SCAN without spin, with D3(BJ) added, in 144 to 480 relaxations from random starts, short hot dynamics, ligands placed anew and hops of anions. Only forms in which every ligand is whole and bonded to the reacting atom, and no other metal atom has moved by over 1.6 Å, were counted. Those counts include a deeper search, from new starts and with more moves of anions, for the surface without its Zn atom and 2 F. The vacancy was also searched without the limit on moves, which gained 0.1 eV at most. Molecules' shapes and spins were searched with the learned potential OrbMol-v2. DFT relaxed the lowest one or few of each, and its own lowest is given. A lower form may exist.", "crystal": "The bulk crystal is ZnF₂ in the space group P4_2/mnm, relaxed in r²SCAN+rVV10, with a 5×5×7 mesh of k-points."}, "known_errors": ["This sort missed our check against the temperatures at which chlorosilanes and TiCl₄ begin to etch fluoride powders, which tests only an order. Over 17 cases, the energy of an atom's whole removal from one flat face in r²SCAN+rVV10 put 28 of 38 like pairs (74%) in the measured order, where the mark was 75% and chance gives 50%. Those cases rest on seven slabs, and no other ligand or sort of surface was tested.", "A search with twice the effort and another seed led DFT to a form of one of the changed surfaces over 0.1 eV lower in 11 of 46 repeated cases (by up to 1.33 eV). Those repeats were made without any deeper search. On halides, slabs with 1.5 to 2.1 times the atoms changed 12 cases' energies by 0.076 eV on average (2.1% of their mean size), and by at most 0.22. VASP, on the same structures and where it found the same total moments, changed 26 cases' energies by 0.035 eV on average (1.3% of their mean size), and by at most 0.18. A finer k-mesh changed 24 cases' energies by 0.007 eV on average (0.2% of their mean size), and by at most 0.08.", "With two or more ligands on the atom, one search alone can miss a far lower form. ", "Molecules and crystals passed our check of the changes between like cases, against measured or tabulated enthalpies, which include the vibrations that these energies lack. r²SCAN+rVV10's mean errors, with their shares of the enthalpies' mean size, were 0.17 eV (5%) for 19 sublimations of halides, 0.10 eV (9%) for 13 gaseous dimers and adducts, 0.31 eV (33%) for 9 gas reactions that each exchange two to four F for Cl (half of it from InF₃ alone) and 0.33 eV (35%) for 4 reactions that form gaseous acetylacetonates. In the first two groups its values mostly lie above the enthalpies. On r²SCAN+rVV10's structures the four shares were 4, 8, 50 and 52% in HSE06-D3(BJ); 11, 10, 39 and 46% in rev-vdW-DF2; 43, 42, 41 and 53% in RPBE; 4, 5, 35 and 24% in ωB97M-V.", "Energies are electronic ones, extrapolated to no smearing, with no zero-point, thermal or entropy terms and no spin–orbit coupling. They hold for this slab and coverage, and the slab's size wasn't varied for this case.", "These are differences between minima. No barrier was calculated, nor any decomposition of the ligands, and each gas is the one written molecule, though some would condense or form larger ones."], "values": [{"quantity": "energy to take up the last ligand from its acid", "definition": "[the starting surface] + HCl → [the surface with 1 Cl on its Zn atom and 1 F fewer] + HF", "eV": {"r²SCAN+rVV10": -0.41, "HSE06-D3(BJ)": -0.53, "rev-vdW-DF2": -0.43, "ωB97M-V": -0.42}}, {"quantity": "energy for the atom to leave with its ligands", "definition": "[the surface with 1 Cl on its Zn atom and 1 F fewer] → [the surface without its Zn atom and 2 F] + ZnFCl", "eV": {"r²SCAN+rVV10": 2.3, "HSE06-D3(BJ)": 1.95, "rev-vdW-DF2": 1.6, "RPBE": 0.43, "ωB97M-V": 2.14}, "agreement": "The 4 methods with dispersion agree on the sign, and span 0.70 eV, or 30% of r²SCAN+rVV10's value. RPBE, without dispersion, has the same sign as r²SCAN+rVV10."}, {"quantity": "energy for the atom to leave as its plain halide", "definition": "[the starting surface] → [the surface without its Zn atom and 2 F] + ZnF₂", "eV": {"r²SCAN+rVV10": 2.56, "HSE06-D3(BJ)": 2.16, "rev-vdW-DF2": 1.79, "RPBE": 0.72, "ωB97M-V": 2.41}, "agreement": "The 4 methods with dispersion agree on the sign, and span 0.77 eV, or 30% of r²SCAN+rVV10's value. RPBE, without dispersion, has the same sign as r²SCAN+rVV10."}, {"quantity": "energy of the whole removal from this site", "definition": "[the starting surface] + HCl → [the surface without its Zn atom and 2 F] + ZnFCl + HF", "eV": {"r²SCAN+rVV10": 1.89, "HSE06-D3(BJ)": 1.42, "rev-vdW-DF2": 1.17, "RPBE": 0.1, "ωB97M-V": 1.72}, "agreement": "The 4 methods with dispersion agree on the sign, and span 0.72 eV, or 38% of r²SCAN+rVV10's value. RPBE, without dispersion, has the same sign as r²SCAN+rVV10."}, {"quantity": "energy of the whole removal from the bulk crystal", "definition": "[one Zn atom's share of the bulk crystal] + HCl → ZnFCl + HF", "eV": {"r²SCAN+rVV10": 2.18, "HSE06-D3(BJ)": 1.85, "rev-vdW-DF2": 1.55, "RPBE": 0.65, "ωB97M-V": 2.04}, "agreement": "The 4 methods with dispersion agree on the sign, and span 0.63 eV, or 29% of r²SCAN+rVV10's value. RPBE, without dispersion, has the same sign as r²SCAN+rVV10."}, {"quantity": "energy to take up the last ligand from another reagent", "definition": "[the starting surface] + SiCl₄ → [the surface with 1 Cl on its Zn atom and 1 F fewer] + SiFCl₃", "eV": {"r²SCAN+rVV10": -0.95, "HSE06-D3(BJ)": -0.96, "rev-vdW-DF2": -0.91, "ωB97M-V": -0.95}}, {"quantity": "energy of the whole removal from this site by that reagent", "definition": "[the starting surface] + SiCl₄ → [the surface without its Zn atom and 2 F] + ZnFCl + SiFCl₃", "eV": {"r²SCAN+rVV10": 1.35, "HSE06-D3(BJ)": 0.99, "rev-vdW-DF2": 0.69, "RPBE": -0.36, "ωB97M-V": 1.19}, "agreement": "The 4 methods with dispersion agree on the sign, and span 0.66 eV, or 49% of r²SCAN+rVV10's value. RPBE, without dispersion, has the opposite sign to r²SCAN+rVV10."}], "states": {"about": "All of these are r²SCAN+rVV10's, unless a key names another method. An atom's number is its place in the cell, and a bonded neighbour is any atom within about 1.3 times the sum of the covalent radii. A slab's gap and edges are those of the whole thin slab at its k-points, surface states and underside included, so they aren't the material's own. Where a molecule has no bound empty level, its LUMO is a state of its box. The dipole is the whole cell's, and is positive where its positive end is on top. Numbers differ from state to state. Positions are those of the reacting atom, its ligands and their bonded neighbours, or of the atoms around a vacancy, with the vacuum along +z.", "each": [{"state": "the starting surface", "formula": "Zn₄₉F₉₈", "bonded_neighbours_Å": {"Zn145": "F146 1.90, F147 1.90, F131 2.05, F130 2.05, F100 2.15"}, "bonds_that_tie_it_to_the_surface_Å": {"Zn145": [1.9, 1.9, 2.05, 2.05, 2.15]}, "bader_charges_e": {"Zn145": 1.5}, "gap_eV": {"r²SCAN+rVV10": 3.8, "HSE06-D3(BJ)": 5.57}, "band_edges_from_the_vacuum_eV": {"r²SCAN+rVV10": {"highest_filled": -8.2, "lowest_empty": -4.39}, "HSE06-D3(BJ)": {"highest_filled": -9.48, "lowest_empty": -3.92}}, "dipole_e_Å": 0.12, "positions_Å": "F100 11.35 7.80 13.61; F130 13.14 6.45 15.10; F131 13.14 9.15 15.11; Zn145 11.72 7.80 15.73; F146 10.47 6.38 15.80; F147 10.47 9.23 15.80"}, {"state": "the surface with 1 Cl on its Zn atom and 1 F fewer", "formula": "Zn₄₉ClF₉₇", "other_starts_relaxed_by_dft_lie_higher_by_eV": [0.11, 0.11, 0.44], "bonded_neighbours_Å": {"Zn145": "F146 1.92, F130 2.02, F131 2.13, F100 2.16, Cl147 2.23"}, "bonds_that_tie_it_to_the_surface_Å": {"Zn145": [1.92, 2.02, 2.13, 2.16]}, "ligands'_bonds_to_metal_atoms_Å": ["Cl: Cl147–Zn44 2.35, Cl147–Zn145 2.23"], "rise_from_its_starting_place_Å": 0.06, "bader_charges_e": {"Zn145": 1.41, "Cl147": -0.57}, "gap_eV": {"r²SCAN+rVV10": 3.81, "HSE06-D3(BJ)": 5.18}, "band_edges_from_the_vacuum_eV": {"r²SCAN+rVV10": {"highest_filled": -8.21, "lowest_empty": -4.4}, "HSE06-D3(BJ)": {"highest_filled": -9.1, "lowest_empty": -3.92}}, "dipole_e_Å": 0.11, "positions_Å": "Zn44 9.92 9.41 13.98; F100 11.33 7.83 13.68; F130 13.14 6.46 15.13; F131 13.16 9.16 15.08; Zn145 11.73 7.74 15.79; F146 10.49 6.28 15.77; Cl147 10.32 9.39 16.30"}, {"state": "HCl", "formula": "HCl", "bonded_neighbours_Å": {"H1": "Cl2 1.28"}, "bader_charges_e": {"H1": 0.29, "Cl2": -0.29}}, {"state": "HF", "formula": "HF", "bonded_neighbours_Å": {"H1": "F2 0.92"}, "bader_charges_e": {"H1": 0.72, "F2": -0.72}}, {"state": "the surface without its Zn atom and 2 F", "formula": "Zn₄₈F₉₆", "bonded_neighbours_Å": {"F100": "Zn43 2.00, Zn44 2.00, Zn24 2.08", "F130": "Zn24 1.93, Zn22 1.93", "F131": "Zn24 1.93, Zn26 1.93", "Zn43": "F87 1.96, F100 2.00, F97 2.00, F120 2.00, F123 2.00", "Zn44": "F91 1.96, F103 2.00, F100 2.00, F123 2.00, F126 2.00"}, "gap_eV": {"r²SCAN+rVV10": 3.8, "HSE06-D3(BJ)": 5.56}, "dipole_e_Å": -0.01, "positions_Å": "Zn43 9.97 6.24 13.81; Zn44 9.97 9.36 13.81; F100 11.21 7.80 13.89; F130 13.21 6.24 15.13; F131 13.22 9.36 15.13"}, {"state": "ZnFCl", "formula": "ZnClF", "bonded_neighbours_Å": {"Zn1": "F2 1.72, Cl3 2.04"}, "bader_charges_e": {"Zn1": 1.22, "F2": -0.69, "Cl3": -0.53}, "homo_lumo_gap_eV": {"r²SCAN+rVV10": 5.99, "HSE06-D3(BJ)": 6.94}, "positions_Å": "Zn1 7.90 8.05 8.11; F2 6.79 8.60 9.31; Cl3 9.21 7.40 6.69"}, {"state": "ZnF₂", "formula": "ZnF₂", "bonded_neighbours_Å": {"Zn1": "F3 1.71, F2 1.71"}, "bader_charges_e": {"Zn1": 1.36, "F3": -0.68}}, {"state": "SiCl₄", "formula": "SiCl₄", "bonded_neighbours_Å": {"Si1": "Cl3 2.02, Cl2 2.02, Cl5 2.02, Cl4 2.02"}, "bader_charges_e": {"Si1": 3.03, "Cl5": -0.76}}, {"state": "SiFCl₃", "formula": "SiCl₃F", "bonded_neighbours_Å": {"Si1": "F2 1.57, Cl3 2.01, Cl4 2.01, Cl5 2.01"}, "bader_charges_e": {"Si1": 3.14, "F2": -0.86, "Cl5": -0.76}}]}, "run_times": ["r²SCAN+rVV10 relaxation in our DFT code, with the learned potential PET-MAD choosing the steps, 7 runs (144 to 147 atoms): 62 to 143 s each on 16 vCPUs (AMD EPYC, Intel Xeon).", "r²SCAN+rVV10 single point in our DFT code, with a search for lower electronic states, 7 runs (144 to 147 atoms): 62 to 305 s each on 16 vCPUs (AMD EPYC, Intel Xeon).", "search for low forms with the learned potential PET-MAD and D3(BJ), 6 runs (144 to 147 atoms): 1,484 to 5,389 s each on 16 vCPUs (AMD EPYC, Intel Xeon).", "rev-vdW-DF2 single point in our DFT code, with a search for lower electronic states, 4 runs (144 to 147 atoms): 82 to 203 s each on 16 vCPUs (Intel Xeon).", "RPBE single point in our DFT code, with a search for lower electronic states, 4 runs (144 to 147 atoms): 43 to 118 s each on 16 vCPUs (AMD EPYC, Intel Xeon).", "HSE06-D3(BJ) single point in our DFT code, with a search for lower electronic states, 4 runs (144 to 147 atoms): 328 to 779 s each on 16 vCPUs (AMD EPYC, Intel Xeon).", "ωB97M-V single point in our DFT code, with a search for lower electronic states, 4 runs (144 to 147 atoms): 1,286 to 2,046 s each on 16 vCPUs (AMD EPYC, Intel Xeon).", "search for a molecule's low forms with the learned potential OrbMol-v2, 6 runs (2 to 5 atoms): 9 to 18 s each on 8 vCPUs (AMD EPYC, Intel Xeon).", "r²SCAN+rVV10 relaxation of a molecule in our DFT code, with the learned potential OrbMol-v2 choosing the steps, 6 runs (2 to 5 atoms): 12 to 17 s each on 16 vCPUs (AMD EPYC).", "r²SCAN+rVV10 single point of a molecule in our DFT code, with a search for lower electronic states, 6 runs (2 to 5 atoms): 27 to 37 s each on 8 vCPUs (AMD EPYC).", "rev-vdW-DF2 single point of a molecule in our DFT code, with a search for lower electronic states, 6 runs (2 to 5 atoms): 16 to 26 s each on 8 vCPUs (AMD EPYC).", "RPBE single point of a molecule in our DFT code, with a search for lower electronic states, 6 runs (2 to 5 atoms): 9 to 12 s each on 8 vCPUs (AMD EPYC).", "HSE06-D3(BJ) single point of a molecule in our DFT code, with a search for lower electronic states, 6 runs (2 to 5 atoms): 17 to 28 s each on 8 vCPUs (AMD EPYC).", "ωB97M-V single point of a molecule in our DFT code, with a search for lower electronic states, 6 runs (2 to 5 atoms): 60 to 99 s each on 8 vCPUs (AMD EPYC).", "r²SCAN+rVV10 single point of the bulk crystal in our DFT code, with a search for lower electronic states (6 atoms): 3 s on 16 vCPUs (AMD EPYC).", "rev-vdW-DF2 single point of the bulk crystal in our DFT code, with a search for lower electronic states (6 atoms): 4 s on 16 vCPUs (AMD EPYC).", "RPBE single point of the bulk crystal in our DFT code, with a search for lower electronic states (6 atoms): 3 s on 16 vCPUs (AMD EPYC).", "HSE06-D3(BJ) single point of the bulk crystal in our DFT code, with a search for lower electronic states (6 atoms): 47 s on 16 vCPUs (AMD EPYC).", "ωB97M-V single point of the bulk crystal in our DFT code, with a search for lower electronic states (6 atoms): 15 s on one H200."]}